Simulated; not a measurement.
{"step": "RuO4* → RuO3* + O*", "covered_by": "H*, 18 in the cell, or 16.7 a nm²", "face": "RuAl(100)", "about": "Part of a network of reactions for the thermal atomic layer deposition of RuAl on itself. The slab was cut from the crystal at rev-vdW-DF2's lattice (a = 2.993 Å), and is 8.8 Å thick, with its lowest 57% of atoms held and Al outermost. In rev-vdW-DF2 it had the lowest surface energy of 8 endings of 5 low-index faces that aren't polar, each in its smallest cell, at chemical potentials midway between those of the film's equilibria with its two neighbouring solids. In rev-vdW-DF2's tests of this slab with Cl, CO and an adatom, a finer k-mesh than the energies' moved an energy of adsorption by up to 0.02 eV (0.9%), a wider cell (where the site was the same) by 0.02 eV (0.9%), and more held layers by 0.02 eV (1.2%), where the percentages are of those energies' mean size.", "method": "Plane-wave PAW DFT in our DFT code. rev-vdW-DF2 made the structures and vibrations, from starts that learned potentials proposed, and r²SCAN+rVV10, optB88-vdW and RPBE are single points on those structures. optB88-vdW is close kin to rev-vdW-DF2, so their agreement shows little. RPBE has no dispersion, so it binds large fragments too weakly, to the slab and to each other. A star marks what is adsorbed. Energies are electronic, with no zero-point energy unless they say so. PET-MAD ran with D3 dispersion. The slab is Al48Ru36, with its lowest 48 atoms held, in a cell of 1.07 nm² by 25 Å, with a dipole correction. Its k-mesh is 2×2 shifted for structures and 3×3 for energies, which are extrapolated from a Gaussian smearing of 0.2 eV. Each energy had a search for lower electronic states. rev-vdW-DF2's also tested for a magnet, and the other methods have spin only where it found one. In a bond or a structure the slab's atoms are marked (s) and the layer's (l), and z is from the slab's highest atom under the layer alone. Atoms count as bonded within 1.22 times the sum of their covalent radii plus 0.1 Å, and hollows of different stacking aren't told apart. Wavenumbers are with the slab held still, so by the reduced mass the stretch of a bond to one of its atoms is too low, by up to about half where that atom is much the lighter. The layer is held still too, so the stretch of a heavy atom's bond to one of its light atoms can be several times too low. The layer's copies are spectators, and whatever the equation names is added to them. Every structure has that same count, which stay whole on the slab but are arranged anew, and its energy is taken against the layer alone, as its own search arranged it, which needn't be the lowest way. What is added can squeeze the spectators into the rest of a small cell, which can cost more than on a wide face at this coverage. Only a metal atom that is added, bare or in a complex, may bond to spectators, and not if one of its ligands is their like. Any other bond to one counts as another species, and so as another step. Whether such a layer would form, or last at a process's temperature, isn't tested here. Each reactant and product is at its lowest found, in a cell of its own with the whole layer. But RuO4* was sought by landing the free molecule, so a lower form may lie behind a barrier. A path may pass through such a form, and the values still count from the given one.", "the_layer_alone_in_rev-vdW-DF2": {"copies_by_their_bonds": {"H to 1 Ru": 10, "H to 1 Al": 8}}, "search": "The learned potential PET-MAD began 18 scans and 40 guesses with the bonds half made, tried tops in 112 further arrangements of the spectators, and refined the lowest. DFT tried 2 of its lowest paths, and a lower one may exist. Moves between sites, of the spectators too, are taken to be faster than the step.", "known_errors": ["Against 15 barriers of small molecules on Ru, Rh, Ir and NiAl, derived from measurements (three are those of functionals that match molecular beams, one of them RPBE), the mean absolute error was 0.41 eV (46% of the mean size) in rev-vdW-DF2, 0.50 (55%) in r²SCAN+rVV10, 0.35 (39%) in optB88-vdW and 0.16 (18%) in RPBE. On average rev-vdW-DF2 put the 7 from the gas 0.56 eV (77%) too low, the 5 splittings on the surface 0.29 eV (31%) too low and the 3 recombinations 0.28 eV (22%) too high. In rev-vdW-DF2, 29 differences between them of over 0.2 eV (0.87 on average) were 58% off, and 86% had the right sign. So rev-vdW-DF2 missed our pass mark (0.2 eV and 25%, with differences under 50% off and 85% right in sign). RPBE met it. Trends between faces are barely tested. No measured case had a halogen, a precursor or a large ligand, or was on Mo or a silicide.", "In all 26 whole reactions that were checked against tabulated enthalpies (of metal halides, carbonyls and RuO₄), all four methods put the way from the gaseous precursor to the film too far uphill, by a mean 1.6 to 1.9 eV a molecule (47% to 57% of the mean size). Their spread doesn't show this error, and how it's shared among the steps is unknown.", "That check is of clean faces. Among spectators only two values were checked, water's binding among O on Ru and CO's barrier to burning among O on Rh (with 0.44 of a layer, against the measured 0.5), and the mean absolute error was 0.18 eV (20% of the mean size) in rev-vdW-DF2, 0.33 (37%) in r²SCAN+rVV10, 0.18 (21%) in optB88-vdW and 0.27 (30%) in RPBE. These are too few for a pass.", "A lower arrangement may exist. A fragment that is no step's reactant has seldom had such a start.", "Of 161 random states and tops on covered faces, a search twice as long from another seed found one lower by over 0.1 eV for 29 (18%), by 1.12 eV at most, and only a higher one for 25. It found one for 1 of the 2 that had none.", "In 14 random cases with no spin in the narrower cells, VASP's r²SCAN+rVV10 gave the saddles' heights over their two ends within 0.008 eV of this program's on average (1.0% of their mean size), and 0.04 eV at worst."], "outcome": "The top is a saddle that was converged on DFT's forces, with a negative curvature along its mode. DFT relaxations from its two sides gave the structures before and after it. Those could stop at 0.05 eV/Å, so either may be a shelf and no true minimum.", "top_above_the_reactants_eV": {"covered": {"rev-vdW-DF2": 0.94, "r²SCAN+rVV10": 1.02, "optB88-vdW": 0.85, "RPBE": 0.85, "range": "0.17 eV, 19% of their mean size (0.17 eV without RPBE)"}, "clean": {"rev-vdW-DF2": 0.74, "r²SCAN+rVV10": 0.77, "optB88-vdW": 0.76, "RPBE": 0.73}}, "top_above_the_free_molecule_eV": {"covered": {"rev-vdW-DF2": -6.4, "r²SCAN+rVV10": -7.38, "optB88-vdW": -6.84, "RPBE": -4.47, "range": "2.91 eV, 46% of their mean size (0.98 eV without RPBE)", "signs": "agree"}, "clean": {"rev-vdW-DF2": -7.13, "r²SCAN+rVV10": -7.52, "optB88-vdW": -7.58, "RPBE": -5.51}}, "rise_of_the_top_from_the_clean_face_eV": {"rev-vdW-DF2": 0.73, "r²SCAN+rVV10": 0.14, "optB88-vdW": 0.74, "RPBE": 1.04, "range": "0.90 eV, 136% of their mean size (0.60 eV without RPBE)", "signs": "agree"}, "entrance": "PET-MAD pressed the molecule through the layer onto the slab and lifted it off in several ways, and DFT relaxed only the highest point of the lowest one or two, with the height of its centre held and springs that keep its bonds from stretching far, which can raise it. A point whose layer then moved by over 0.8 Å is passed over, so the easiest way in may be lower. It lay 1.8 Å from the slab, and at -1.72 eV against the free molecule in rev-vdW-DF2. So no clear barrier over the gas was seen, but the potential may hide one further in. In rev-vdW-DF2 it takes 1.4 eV/Å to hold it there, so it's on a steep slope, and the top lies elsewhere.", "rates": {"about": "By transition-state theory, at kT/h over the highest in free energy of the top and the two sides, with no tunnelling, diffusion or count of equivalent paths. Where two fragments meet, a constant is per site, and is to be multiplied by both coverages. The adsorbate's atoms vibrate harmonically on a rigid slab, with imaginary modes and those under 50 cm⁻¹ raised to that, which understates the entropy of what is loosely bound. They leave out the layer's own vibrations and the entropy of its arrangements. The products apart have no energy here, so no rise to them is counted.", "°C": [200, 300, 400], "forward": {"rev-vdW-DF2_zero_point_change_to_the_top_eV": -0.03, "rev-vdW-DF2_prefactor_over_the_top_at_300_°C_per_s": "1.0e+13", "log10_rate_constant_per_s": {"rev-vdW-DF2": [3.3, 5.0, 6.2], "r²SCAN+rVV10": [2.4, 4.3, 5.6], "optB88-vdW": [4.2, 5.8, 6.9], "RPBE": [4.2, 5.8, 6.9], "range": [1.8, 1.5, 1.3], "range_without_RPBE": [1.8, 1.5, 1.3]}}, "from_the_gas": {"about": "Of an ideal gas that is trapped at every collision, and then either leaves or takes this step, on 15 sites a nm². It assumes a free way to where the path begins, which may be a ready hole in the layer, so the real chance may be orders of magnitude lower.", "collisions_per_site_and_s_at_10_Pa": [6300.0, 5700.0, 5300.0], "log10_chance_per_collision_if_the_way_in_is_free": {"rev-vdW-DF2": [0.0, 0.0, 0.0], "r²SCAN+rVV10": [0.0, 0.0, 0.0], "optB88-vdW": [0.0, 0.0, 0.0], "RPBE": [0.0, 0.0, 0.0], "range": [0.0, 0.0, 0.0], "range_without_RPBE": [0.0, 0.0, 0.0]}}}, "in_rev-vdW-DF2": {"apart": {"RuO4*": "Ru to 2 Al and 2 Ru; O to 2 Al (×4); Ru to a spectator's H"}, "along_the_path": {"before": {"eV_against_the_top_on_the_structures_mesh": -0.93, "parting_Ru1–O4_Å": 2.12, "bonded": "Ru to 2 Al and 2 Ru; O to 2 Al (×4); Ru to a spectator's H"}, "top": {"eV_against_the_top_on_the_structures_mesh": 0.0, "parting_Ru1–O4_Å": 2.76, "bonded": "Ru to 5 Al and 2 Ru; O to 2 Al (×4); Ru to a spectator's H"}, "after": {"eV_against_the_top_on_the_structures_mesh": -0.02, "parting_Ru1–O4_Å": 3.03, "bonded": "Ru to 5 Al and 2 Ru; O to 2 Al (×4); Ru to a spectator's H"}}, "at_the_top": {"bonds_to_the_slab_Å": {"Ru1–Al(s)": [2.48, 2.49, 2.93, 2.97, 3.14], "Ru1–Ru(s)": [2.53, 2.74], "O2–Al(s)": [1.79, 1.85], "O3–Al(s)": [1.79, 1.83], "O4–Al(s)": [1.75, 1.8], "O5–Al(s)": [1.83, 1.85]}, "own_bonds_Å": {"Ru1–O2": 2.08, "Ru1–O3": 2.25, "Ru1–O5": 2.09}, "bader_charge_e": -5.48, "bader_charges_e": {"Ru1": 0.47, "O2": -1.45, "O3": -1.5, "O4": -1.55, "O5": -1.44}, "work_function_eV": {"the_layer_alone": 5.74, "with_it": 5.28}, "moment_of_the_cell_μB": 1.36, "wavenumbers_cm-1": "103 155 195 211 293 390 413 434 448 485 498 514 554 578 589", "to_the_nearest_spectators_Å": ["Ru1–H(l) 1.72", "O5–H(l) 2.16", "O2–H(l) 2.21"], "structure_Å": "Ru1 0.00 0.00 0.65; O2 -1.96 -0.37 1.24; O3 -0.43 2.04 1.50; O4 0.32 -2.57 1.62; O5 1.94 0.19 1.38; Ru(s) 0.64 0.99 -1.59; Ru(s) -0.79 -1.31 -1.63; Al(s) 1.76 -1.62 1.29; Al(s) -2.69 -1.42 -0.09; Al(s) 0.18 2.89 0.00; Al(s) 2.59 1.18 -0.06; Al(s) -2.03 1.41 1.00; Al(s) -0.33 -3.19 0.06; H(l) 0.54 -1.19 -0.46; H(l) 3.35 -0.72 0.01; H(l) -3.65 0.43 0.06"}}, "doubts": ["Some of these results are doubtful; see the notes after them."], "notes_on_the_results": {"doubts": ["RuO4*, with the layer, moves an atom of the slab by about 1.51 Å, so it doesn't simply lie on the face as that was cut.", "RuO4* on the clean face moves an atom of the slab by 0.77 Å, so it doesn't simply lie on the face as that was cut.", "On a rigid slab the saddle has no imaginary mode, so its lowest one is left out of the rates.", "The top, with the layer, moves an atom of the slab by about 1.79 Å, so it doesn't simply lie on the face as that was cut."]}, "run_times": ["a search for a fragment's layers with the learned potential PET-MAD (109 atoms): 948 s on 16 vCPUs (AMD EPYC).", "anneals by molecular dynamics, and relaxations with a learned potential, and not DFT (102 atoms): 107 s on one shared H100.", "relaxations with a learned potential, and not DFT (102 atoms): 1 s on one shared H100.", "rev-vdW-DF2 relaxation of a slab in our DFT code, 5 runs (102 atoms): 36 to 132 s each on 16 vCPUs (AMD EPYC, Intel Xeon).", "rev-vdW-DF2 single point on a slab in our DFT code, with a search for lower electronic states, 2 runs (102 atoms): 15 to 251 s each on 16 vCPUs (AMD EPYC).", "a search for a fragment's poses with the learned potential PET-MAD (89 atoms): 715 s on 16 vCPUs (AMD EPYC).", "a search for a step's saddles with the learned potential PET-MAD, 2 runs (89 to 107 atoms): 744 to 2,076 s each on 16 vCPUs (AMD EPYC).", "a search for a fragment's poses among spectators with the learned potential PET-MAD (107 atoms): 716 s on 16 vCPUs (Intel Xeon).", "rev-vdW-DF2 search for a saddle and its ends in our DFT code, with the learned potential PET-MAD choosing the steps (107 atoms): 2,038 s on 16 vCPUs (Intel Xeon).", "r²SCAN+rVV10 single point on a slab in our DFT code, with a search for lower electronic states (102 atoms): 147 s on 16 vCPUs (AMD EPYC).", "optB88-vdW single point on a slab in our DFT code, with a search for lower electronic states (102 atoms): 51 s on 16 vCPUs (AMD EPYC).", "RPBE single point on a slab in our DFT code, with a search for lower electronic states (102 atoms): 24 s on 16 vCPUs (AMD EPYC).", "rev-vdW-DF2 single point on a slab in our DFT code, with a search for lower electronic states (107 atoms): 206 s on 32 vCPUs (Intel Xeon).", "r²SCAN+rVV10 single point on a slab in our DFT code, with a search for lower electronic states (107 atoms): 140 s on 32 vCPUs (AMD EPYC).", "optB88-vdW single point on a slab in our DFT code, with a search for lower electronic states (107 atoms): 103 s on 32 vCPUs (AMD EPYC).", "RPBE single point on a slab in our DFT code, with a search for lower electronic states (107 atoms): 148 s on 32 vCPUs (Intel Xeon).", "rev-vdW-DF2 force constants of an adsorbate by finite differences in our DFT code (107 atoms): 631 s on 16 vCPUs (AMD EPYC)."]}